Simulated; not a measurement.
{"formula": "La2MgAg", "space_group": "P4/mmm", "property": "relaxed structure and formation energy", "method": {"name": "r²SCAN", "program": "dft", "known_error": "On alloys and other crystals with few anions or none in our tests, it missed measured formation enthalpies by 0.05 eV per atom and volumes by 1.5% on average. Its competing phases and elements may have used any of our builds. Put on one zero, their energies agreed within 0.13 meV per atom in nine of ten, but about one magnetic run in fifty ended in another state."}, "notes": ["A learned potential took the relaxation's first steps, and DFT finished it. No distortion of lower symmetry was looked for, except any that an order of spins or orbitals brings, so the crystal may be unstable against one.", "The hull is built from a list of measured and predicted phases of these elements, in the same method. Most of those were relaxed by a learned potential and then loosely by DFT, which in a few left the potential's cell as it was.", "In our tests the cohesive energies of 22 transition metals missed by 0.4 eV per atom on average, and a compound carries its elements' errors in proportion.", "The states at the Fermi level are averaged over about 0.1 eV.", "The formation energy is relative to double hcp La, hcp Mg and fcc Ag."], "caution": "Some of these results are doubtful; see the notes after them.", "structure": {"cell": {"a": 5.482, "c": 3.93}, "sites": [["La", "2e", 0, 0.5, 0.5], ["Mg", "1a", 0, 0, 0], ["Ag", "1c", 0.5, 0.5, 0]], "relaxed_in": "r²SCAN", "before_relaxation": {"source": "a calculated one from the Alexandria database", "space_group": "P4/mmm", "cell": {"a": 5.486, "c": 3.92}, "sites": [["La", "2e", 0, 0.5, 0.5], ["Mg", "1a", 0, 0, 0], ["Ag", "1c", 0.5, 0.5, 0]]}}, "values": {"formation_energy_eV_per_atom": -0.149, "energy_above_hull_meV_per_atom": 55, "cohesive_energy_eV_per_atom": 3.26, "band_gap_eV": 0.0, "states_at_fermi_level_per_eV_per_atom": 1.01, "unenhanced_sommerfeld_coefficient_mJ_per_K2_per_mol_of_atoms": 2.37, "density_g_per_cm3": 5.76, "volume_Å3_per_atom": 29.52, "magnetic_order": "ferromagnetic", "kind_of_order_is_decided_in_this_method": false, "net_moment_μB_per_formula_unit": 0.55, "dimensions_of_bonding": 3, "is_polar": false, "nearest_neighbours_Å": {"La–Ag": 3.37, "La–Mg": 3.37}, "neighbours": {"La": "4 Mg at 3.37 Å, 4 Ag at 3.37 Å and 6 La (4 at 3.88 and 2 at 3.93 Å)", "Mg": "8 La at 3.37 Å", "Ag": "8 La at 3.37 Å"}, "shortest_distances_of_other_pairs_Å": {"Mg–Ag": 3.88, "Mg–Mg": 3.93, "Ag–Ag": 3.93}, "lowest_mixture_of_other_formulas": [{"formula": "LaMgAg", "space_group": "P-62m", "share_of_atoms": 0.6, "formation_energy_eV_per_atom": -0.268, "structure_is_from": "the Materials Project"}, {"formula": "La4Mg", "space_group": "I4/mmm", "share_of_atoms": 0.25, "formation_energy_eV_per_atom": -0.065, "structure_is_from": "the Materials Project"}, {"formula": "La2Ag", "space_group": "Pnma", "share_of_atoms": 0.15, "formation_energy_eV_per_atom": -0.181, "structure_is_by_analogy": true}], "energy_above_that_mixture_meV_per_atom": 55}, "notes_on_the_results": {"notes": ["Another structure of this formula, one from Alexandria in space group P4/mmm too but with its atoms arranged differently, lies 36 meV per atom below the crystal. That structure has a formation energy of −0.185 eV per atom and 29.4 Å³ per atom, and is listed with 4 atoms in its primitive cell. On its own mesh of k-points, that structure's gap is zero in r²SCAN.", "The magnetic order is undecided, since the lowest states are too close to rank with confidence. DFT often gives a metal weak moments that the real one lacks, so this one's may not be real."]}, "run_times": {"relaxation_and_ground_state": ["The learned potential PET-MAD, first guess at the structure, which DFT may not use (4 atoms): 11 s on 4 vCPUs (Intel Xeon).", "r²SCAN single point, 11 runs: from 4 s (4 atoms, 300 k-points, light settings) to 49 s (8 atoms, 192 k-points, spin-polarised, light settings) on 4 vCPUs (Intel Xeon), summing to 3.0 min.", "r²SCAN relaxation (4 atoms, 320 k-points, spin-polarised, 4 steps): 18 s on 4 vCPUs (Intel Xeon).", "r²SCAN relaxation, 2 runs (4 atoms, 1,782 k-points): 14 s (5 steps) and 33 s (spin-polarised, 4 steps) on 16 vCPUs (Intel Xeon).", "r²SCAN single point with band energies (4 atoms, 1,782 k-points, bands at 194 k-points, spin-polarised): 10 s on 16 vCPUs (AMD EPYC).", "Together these used 29 vCPU-minutes."]}}